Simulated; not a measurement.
{"material": "amorphous C₇₉B₁₂H₉ at 2.801 g/cm³", "nominal_atomic_percent": {"B": 12.0, "C": 79.0, "H": 9.0}, "how_its_cells_were_made": "Learned potentials (NEPs) cooled 6 melts of about 105 atoms (starting temperature 4000 K) at 8.8 to 140 K/ps, at the stated density. Of several coolings of each, the amorphous one of lowest energy was annealed by the learned potential PET-MAD. The amorphous ones were 6 from NEP89. VASP, in r²SCAN+rVV10 without spin, then relaxed each glass's atoms at 0 K. Springs hindered gas molecules from forming while it was hot. The density is an input. So fast a quench leaves far more dangling bonds than a real film has, and the composition may really crystallise or unmix.", "cell": "Number 1 of 6. One cell's values scatter about the glass's.", "atoms_in_the_cell": {"B": 13, "C": 84, "H": 9}, "structure": {"method": "A learned potential's quench, last relaxed in r²SCAN+rVV10 by our DFT code.", "cubic_cell_side_angstrom": 8.823, "positions_angstrom": {"B": [[7.97, 6.78, 5.21], [6.35, 3.0, 4.08], [7.53, 4.97, 0.72], [0.92, 7.58, 0.92], [4.93, 5.11, 1.56], [4.09, 0.83, 7.96], [2.0, 3.41, 2.7], [1.69, 2.45, 8.46], [5.23, 8.72, 0.07], [5.58, 1.74, 6.74], [5.84, 6.96, 2.56], [8.38, 4.42, 7.25], [3.88, 4.57, 8.12]], "C": [[8.28, 7.96, 1.73], [7.16, 4.63, 6.27], [8.35, 2.03, 6.23], [8.13, 5.83, 2.98], [3.04, 4.08, 4.89], [6.02, 2.8, 0.39], [2.82, 0.05, 3.98], [1.73, 3.16, 7.08], [8.2, 0.22, 4.12], [2.6, 1.02, 2.81], [5.88, 8.08, 4.68], [0.82, 2.69, 2.01], [6.01, 6.74, 6.7], [7.36, 2.65, 2.95], [5.23, 6.83, 4.0], [4.31, 2.92, 2.35], [5.86, 0.31, 7.43], [3.43, 5.0, 3.71], [3.74, 6.53, 4.13], [2.92, 7.5, 3.33], [1.13, 4.51, 6.93], [7.31, 1.36, 2.2], [1.06, 1.14, 2.16], [4.61, 4.36, 2.9], [8.5, 0.49, 2.57], [2.82, 5.99, 6.27], [2.07, 4.95, 3.03], [3.27, 1.61, 5.66], [8.41, 3.4, 2.47], [1.39, 0.92, 8.47], [3.19, 2.74, 4.64], [6.1, 4.38, 0.59], [1.02, 2.21, 6.06], [7.77, 2.84, 7.25], [4.25, 0.98, 0.75], [1.21, 5.3, 4.31], [1.7, 0.15, 4.88], [1.9, 0.97, 6.04], [1.61, 5.4, 8.1], [5.58, 8.02, 6.28], [1.98, 5.61, 1.61], [2.97, 5.83, 7.7], [6.3, 2.79, 7.61], [3.9, 0.43, 5.01], [1.97, 4.96, 5.62], [8.21, 5.89, 8.33], [3.13, 0.3, 1.53], [3.41, 7.61, 1.94], [6.67, 5.89, 5.78], [7.59, 1.39, 5.18], [3.15, 2.41, 3.13], [4.0, 8.09, 6.13], [4.8, 7.21, 0.08], [8.79, 5.8, 4.26], [0.68, 6.65, 8.28], [5.27, 0.6, 4.4], [0.83, 7.69, 7.17], [7.12, 1.69, 0.71], [4.77, 2.3, 1.18], [3.48, 6.85, 5.54], [3.35, 7.08, 8.43], [7.41, 8.04, 0.43], [5.89, 5.62, 4.54], [6.12, 1.69, 5.12], [1.63, 0.3, 0.97], [5.46, 4.88, 8.11], [0.44, 8.54, 4.94], [3.21, 3.19, 7.43], [4.77, 6.85, 1.53], [7.4, 7.12, 2.75], [1.83, 0.04, 7.3], [1.56, 4.72, 0.6], [7.29, 7.84, 4.17], [8.21, 4.8, 2.11], [6.81, 0.37, 8.73], [3.25, 8.38, 7.48], [5.77, 6.37, 8.1], [1.39, 3.34, 0.78], [3.93, 2.06, 6.91], [7.14, 6.72, 8.62], [5.94, 4.08, 6.96], [0.07, 7.72, 6.06], [2.51, 6.86, 1.07], [5.71, 4.41, 3.96]], "H": [[5.16, 3.99, 6.21], [8.05, 2.12, 0.32], [7.45, 4.06, 5.38], [3.84, 4.72, 0.71], [5.12, 0.8, 3.34], [1.89, 7.15, 3.31], [1.11, 2.65, 5.06], [0.3, 0.94, 8.34], [6.45, 0.76, 2.47]]}}, "density": {"method": "It's an input.", "g_per_cm3": 2.8}, "pressure": {"method": "The static pressure at that density, in r²SCAN+rVV10 by our DFT code.", "known_error": "It was within 1.5 GPa of VASP's in 19 films. It depends on the quench, and isn't a prediction of a deposited film's stress.", "gpa": 5.6}, "thermal_conductivity": {"method": "Calculated by the harmonic theory of Allen and Feldman, in r²SCAN+rVV10 without spin, by our plane-wave PAW DFT code. That relaxed the cell's atoms again at its volume, to 0.003 eV/Å, and found its force constants by perturbation theory, at 500 eV and the k-point (¼, ¼, ¼). They were interpolated to 4×4×4 wavevectors. The long-ranged forces of the Born charges are left out in this cell, where the filled and empty levels at that k-point, which may be a defect's, lie within 0.5 eV, and the levels there are smeared by 0.05 eV. A mode's diffusivity sums its couplings to the others by the heat flux, and we gave that sum's delta function a Gaussian's standard deviation of 2.8 meV, which is four spacings of the lower half of the modes. The modes have Bose–Einstein statistics, and the structure is frozen at every temperature. Anharmonicity, the long free paths of sound waves, any electrons' heat and a film's interfaces are left out.", "known_error": "It failed its check, and can read far too low. For 17 films of silicon nitride, silicon and carbon at room temperature, it gave a median 0.7 of the measured value, and 0.4 to 1.0 for eight in ten. It told them apart no better than one constant does. Hydrogenated silicon came out at a third of the measured value, and a bulk diamond-like carbon at under a tenth. Three carbon films read 0.8 to 1.5 at room temperature, and 0.4 to 0.9 at 100 K.", "cautions": ["Some of these results are doubtful; see the notes after them."], "at_300_k_w_per_m_k": 2.09, "along_x_y_and_z_at_300_k_w_per_m_k": [1.75, 2.43, 2.1], "by_temperature_w_per_m_k": {"100 K": 0.486, "150 K": 0.928, "200 K": 1.37, "250 K": 1.76, "300 K": 2.09, "400 K": 2.58, "500 K": 2.9, "600 K": 3.11}, "notes_on_the_results": {"cautions": ["In this cell, halving or doubling the Gaussian changes the value at 300 K by 16%.", "In this cell, halving or doubling the Gaussian changes the value at 100 K by 47%."]}}, "run_times": ["r²SCAN+rVV10 relaxation, perturbation theory and Allen–Feldman sums in our DFT code (106 atoms): 325 s on 16 vCPUs (AMD EPYC)."]}